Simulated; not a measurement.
{"fragment": "Si3H8", "formula": "Si3H8", "face": "CoSi(100)", "about": "Part of a network of reactions for the thermal atomic layer deposition of CoSi on itself. The slab was cut from the crystal at rev-vdW-DF2's lattice (a = 4.419 Å), and is 7.5 Å thick, with its lowest 50% of atoms held and Co and Si outermost. In rev-vdW-DF2 it had the lowest surface energy, by only 1 to 3%, of 29 endings of 6 low-index faces that aren't polar, each in its smallest cell, at chemical potentials midway between those of the film's equilibria with its two neighbouring solids. In rev-vdW-DF2's tests of this slab with Cl, CO and an adatom, a finer k-mesh than the energies' moved an energy of adsorption by up to 0.008 eV (0.5%), a wider cell (where the site was the same) by 0.005 eV (0.3%), and more held layers by 0.01 eV (0.7%), where the percentages are of those energies' mean size. The clean slab has no moment in rev-vdW-DF2, but r²SCAN+rVV10 has a magnetic state that is 20 meV an atom lower, which isn't used.", "method": "Plane-wave PAW DFT. rev-vdW-DF2 made the structures and vibrations, from starts that learned potentials proposed, and r²SCAN+rVV10, optB88-vdW and RPBE are single points on those structures. optB88-vdW is close kin to rev-vdW-DF2, so their agreement shows little, and RPBE has no dispersion, so it binds large fragments too weakly. A star marks what is adsorbed. Each fragment is alone in its cell on a clean face, where a film that grows is crowded and rough. Energies are electronic, with no zero-point energy unless they say so. The slab is Co48Si48, with its lowest 48 atoms held, in a cell of 1.17 nm² by 25 Å, with a dipole correction. Its k-mesh is 2×2 shifted for structures and 3×3 for energies, which are extrapolated from a Gaussian smearing of 0.2 eV. Each energy had a search for lower electronic states. rev-vdW-DF2's also tested for a magnet, and the other methods have spin only where it found one. Free molecules and solids were relaxed in rev-vdW-DF2 too, in cells and meshes of their own, and each method has one cutoff for them and the slab. Atoms count as bonded within 1.22 times the sum of their covalent radii plus 0.1 Å, and hollows of different stacking aren't told apart. Wavenumbers are with the slab held still, so by the reduced mass the stretch of a bond to one of its atoms is too low, by up to about half where that atom is much the lighter.", "search": "The learned potential PET-MAD relaxed 112 starts, which were made by bringing the free molecule down onto the face, and as that could put its centre on the slab, 48 more that were docked. It then tried 64 changes to the lowest. Another learned potential relaxed 144 more starts. DFT relaxed 4 of the proposed structures.", "known_errors": ["Against 9 binding energies of H, O and small molecules on Ru, Rh and Ir, derived from measurements, the mean absolute error was 0.33 eV (29% of the mean size) in rev-vdW-DF2, 0.49 (43%) in r²SCAN+rVV10, 0.33 (29%) in optB88-vdW and 0.29 (25%) in RPBE. In rev-vdW-DF2, all of them were too strong. RPBE's error is mostly that of NH₃ and two alkanes, which it binds too weakly or not at all. In rev-vdW-DF2, 7 differences between them of over 0.2 eV (0.61 on average) were 25% off, and 100% had the right sign. So rev-vdW-DF2 missed our pass mark (0.2 eV and 25%, with differences under 50% off and 85% right in sign). Trends between faces are barely tested. No measured case had a halogen, a precursor or a large ligand, or was on Mo or a compound.", "A random 75 early fragments were searched again, about three times as hard and from another seed. In rev-vdW-DF2 that found a state over 0.1 eV lower (3% of a mean formation energy) in 6 of them, by at most 0.8 eV. The larger ones among them had had about 50 to 65 starts on PET-MAD, where later ones have 112."], "first_starts_that_became_something_else_on_PET-MAD": {"SiH3SiH2SiH2* + H*": 40, "SiH3SiHSiH3* + H*": 11, "SiH2SiH2SiH2* + 2 H*": 5, "SiH2SiH2SiH* + 3 H*": 1, "others": 1}, "adsorption_energy_eV": {"reaction": "Si3H8(g) → Si3H8*", "rev-vdW-DF2": -3.47, "r²SCAN+rVV10": -4.01, "optB88-vdW": -3.15, "RPBE": -2.1, "range": "1.91 eV, 60% of their mean size (0.86 eV without RPBE)", "signs": "agree"}, "formation_energy_eV": {"reaction": "3 SiH4(g) → Si3H8* + 2 H2(g)", "rev-vdW-DF2": -3.31, "r²SCAN+rVV10": -3.82, "optB88-vdW": -2.96, "RPBE": -1.9, "range": "1.92 eV, 64% of their mean size (0.86 eV without RPBE)", "signs": "agree"}, "desorption": {"about": "Whole, by detailed balance with an ideal gas, assuming that every collision sticks with no barrier, on 15 sites a nm². It may react sooner. The adsorbate's atoms vibrate harmonically on a rigid slab, with imaginary modes and those under 50 cm⁻¹ raised to that, which understates the entropy of what is loosely bound.", "°C": [200, 300, 400], "rev-vdW-DF2_zero_point_change_on_adsorbing_eV": -0.02, "free_energy_of_adsorption_at_10_Pa_eV": {"rev-vdW-DF2": [-2.01, -1.7, -1.4], "r²SCAN+rVV10": [-2.55, -2.24, -1.94], "optB88-vdW": [-1.7, -1.39, -1.08], "RPBE": [-0.64, -0.34, -0.03]}, "log10_rate_constant_per_s": {"rev-vdW-DF2": [-17.5, -11.1, -6.6], "r²SCAN+rVV10": [-23.2, -15.8, -10.7], "optB88-vdW": [-14.1, -8.3, -4.3], "RPBE": [-2.9, 0.9, 3.6], "range": [20.3, 16.7, 14.3], "range_without_RPBE": [9.1, 7.5, 6.4]}}, "in_rev-vdW-DF2": {"bonded": "Si to 1 Co; H to 1 Co (×3); Si to 1 Co and 1 Si (×2)", "bonds_to_the_slab_Å": {"Si1–Co(s)": [2.3], "H2–Co(s)": [1.52], "Si5–Co(s)": [2.26], "Si5–Si(s)": [2.48], "H7–Co(s)": [1.52], "Si8–Co(s)": [2.28], "Si8–Si(s)": [2.41], "H11–Co(s)": [1.54]}, "own_bonds_Å": {"Si1–H2": 1.88, "Si1–H3": 1.51, "Si1–H4": 1.5, "Si1–Si5": 2.4, "Si5–H6": 1.51, "Si5–H7": 1.85, "Si5–Si8": 2.77, "Si8–H9": 1.49, "Si8–H10": 1.5, "Si8–H11": 1.76}, "bader_charge_e": 0.05, "bader_charges_e": {"Si1": 1.62, "Si5": 0.86, "Si8": 1.64}, "work_function_eV": {"clean": 4.79, "with_it": 4.78}, "d_band_centre_of_the_bonded_atoms_when_clean_eV": -1.05, "largest_move_of_a_slab_atom_Å": 0.18, "wavenumbers_cm-1": "83 88 152 171 237 241 274 308 342 382 389 403 419 457 533 576 621 648 667 685 733 820 882 891 967 1735 1848 1851 2044 2062 2075 2126 2144", "poses_and_their_eV_above_it_on_the_structures_mesh": [["Si to 1 Co; H to 1 Co (×3); Si to 1 Co and 1 Si (×2)", 0.0], ["Si to 1 Co and 1 Si (×2); H to 1 Co (×3); Si to 1 Co", 0.09]], "structure_Å": "Si1 0.00 0.00 2.13; H2 -0.99 -1.44 1.45; H3 0.93 -0.88 2.93; H4 -1.12 0.37 3.07; Si5 1.29 2.02 1.94; H6 1.76 2.45 3.31; H7 2.99 2.56 1.44; Si8 -0.21 4.34 2.06; H9 0.92 4.86 2.90; H10 -1.34 3.86 2.92; H11 -0.73 5.94 1.53; Co(s) -0.61 -0.89 0.10; Si(s) 0.33 3.23 0.00; Co(s) 2.52 2.18 0.05; Co(s) -0.66 5.39 0.08"}, "doubts": ["Some of these results are doubtful; see the notes after them."], "notes_on_the_results": {"doubts": ["In DFT 2 of its 4 starts didn't stay whole, and the lowest of those became SiH3SiH2SiH2* + H*, so this minimum may be a high and short-lived one, whose energy is no guide to how strongly the face binds it."]}, "run_times": ["a search for a fragment's poses with the learned potential PET-MAD (107 atoms): 1,563 s on 16 vCPUs (AMD EPYC).", "relaxations with a learned potential, and not DFT (107 atoms): 32 s on one shared H100.", "rev-vdW-DF2 relaxation of a slab, 5 runs (96 to 107 atoms): 26 to 174 s each on 16 vCPUs (AMD EPYC).", "rev-vdW-DF2 single point on a slab, with a search for lower electronic states, 3 runs (96 to 107 atoms): 18 to 526 s each on 16 vCPUs (AMD EPYC).", "r²SCAN+rVV10 single point on a slab, with a search for lower electronic states, 2 runs (96 to 107 atoms): 173 to 232 s each on 16 vCPUs (AMD EPYC).", "optB88-vdW single point on a slab, with a search for lower electronic states, 2 runs (96 to 107 atoms): 42 to 63 s each on 16 vCPUs (AMD EPYC).", "RPBE single point on a slab, with a search for lower electronic states, 2 runs (96 to 107 atoms): 36 to 65 s each on 16 vCPUs (AMD EPYC).", "rev-vdW-DF2 force constants of an adsorbate by finite differences in the DFT code, 2 runs (107 atoms): 717 to 747 s each on 16 vCPUs (AMD EPYC)."]}